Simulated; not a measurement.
{"formula": "ZnScAlS4", "space_group": "Imma", "property": "lattice thermal conductivity", "of": {"temperature_K": 300}, "method": {"name": "the phonons' Boltzmann equation with three-phonon, four-phonon and isotope scattering, and wave-like tunnelling between branches, on forces from r²SCAN", "program": "The DFT code, phono3py 4.13 and FourPhonon 1.3, with our own scripts for the force constants", "known_error": "In our test of r²SCAN near 300 K on 44 crystals that are bonded in three dimensions, it lay typically 13% above single crystals' measured values and 50% above polycrystals', and one in ten was off by a factor of 2."}, "notes": ["The crystal is taken as perfectly ordered, and any mixing of its elements on one kind of site, as in a solid solution, would usually lower the conductivity, and greatly if their masses differ widely.", "The conductivity is a mean over directions, for the perfect lattice as it is at 0 K, whether or not that survives to this temperature.", "The force constants were fitted to the forces in 100 randomly displaced supercells, with Born charges found by perturbation theory with r²SCAN.", "The strongest bonds set the cubic forces' share, which says little of a loosely held atom.", "The carriers' medians are weighted by the heat that each mode carries, and that of the free path needn't be the product of the other two. These medians follow whichever modes still carry the heat, so more scattering can raise them.", "Branches are counted from the lowest at each wavevector.", "The phonons' mesh has 630 wavevectors, and a listed mode's share of the heat is that of all its equivalent wavevectors together. The modes nearest Γ also stand for the longer waves that the mesh misses, so their shares, and those of the lowest frequencies, depend on the mesh.", "Tunnelling between branches is in the conductivity, and is left out of the shares of the heat and of the medians.", "An element's sites are numbered in the order in which the structure lists them.", "Wavevectors q are in the reciprocal axes of the conventional cell.", "The remaining notes are on the crystal's structure and ground state.", "The gap in r²SCAN is typically 20 to 30% too narrow, by our tests."], "structure": {"cell": {"a": 7.251, "b": 7.246, "c": 10.311}, "sites": [["Zn", "4e", 0, 0.25, 0.6263], ["Sc", "4c", 0.25, 0.25, 0.25], ["Al", "4a", 0, 0, 0], ["S", "8h", 0, 0.0051, 0.2365], ["S", "8i", 0.2276, 0.25, 0.0012]], "relaxed_in": "r²SCAN", "starting_structure": "a calculated one from the Alexandria database"}, "values": {"conductivity_W_per_m_K": 7.7, "conductivity_by_axis_W_per_m_K": {"a": 7.7, "b": 7.7, "c": 7.6}, "isotopically_pure_conductivity_W_per_m_K": 7.7, "conductivity_in_100_nm_grains_W_per_m_K": 3.8, "conductivity_by_axis_within_one_100_nm_grain_W_per_m_K": {"a": 4.0, "b": 3.9, "c": 3.6}, "frequency_below_which_heat_is_carried_in_100_nm_grains_cm-1": {"50%": 70, "90%": 191}, "percent_of_heat_by_the_lowest_three_branches_in_100_nm_grains": 71, "lattice_thermal_diffusivity_mm2_per_s": 4.0, "isochoric_heat_capacity_MJ_per_m3_K": 1.9, "heat_carriers": {"median_free_path_nm": 110, "median_speed_km_per_s": 3.5, "median_lifetime_ps": 29, "percent_of_heat_capacity_that_carries_half_the_heat": 0.4}, "frequency_below_which_heat_is_carried_cm-1": {"50%": 50, "90%": 143}, "percent_of_heat_by_frequency_cm-1": {"0 to 40": 32, "40 to 60": 30, "60 to 80": 17, "80 to 100": 7, "100 to 120": 1, "120 to 140": 2, "140 to 160": 2, "160 to 180": 2, "180 to 200": 2, "over 200": 4}, "percent_of_heat_by_branch": {"1": 26, "2": 38, "3": 22, "4": 1, "5": 0, "6": 0, "7 to 42": 13}, "modes_that_carry_the_most_heat": [{"branch": 2, "at": "q = (0, 1/9, 0)", "equivalent_wavevectors": 2, "frequency_cm-1": 21, "speed_km_per_s": 4.0, "lifetime_ps": 230, "percent_of_heat": 3.5}, {"branch": 2, "at": "q = (1/7, 0, 0)", "equivalent_wavevectors": 2, "frequency_cm-1": 25, "speed_km_per_s": 3.8, "lifetime_ps": 180, "percent_of_heat": 3.4}, {"branch": 1, "at": "q = (0, 0, 1/5)", "equivalent_wavevectors": 2, "frequency_cm-1": 25, "speed_km_per_s": 3.7, "lifetime_ps": 180, "percent_of_heat": 3.3}, {"branch": 2, "at": "q = (0, 0, 1/5)", "equivalent_wavevectors": 2, "frequency_cm-1": 26, "speed_km_per_s": 3.9, "lifetime_ps": 160, "percent_of_heat": 3.2}, {"branch": 1, "at": "q = (1/7, 1/9, 0)", "equivalent_wavevectors": 4, "frequency_cm-1": 32, "speed_km_per_s": 3.7, "lifetime_ps": 110, "percent_of_heat": 3.2}, {"branch": 2, "at": "q = (1/7, 1/9, 1/5)", "equivalent_wavevectors": 8, "frequency_cm-1": 42, "speed_km_per_s": 3.8, "lifetime_ps": 57, "percent_of_heat": 3.1}, {"branch": 3, "at": "q = (0, 1/9, 1/5)", "equivalent_wavevectors": 4, "frequency_cm-1": 56, "speed_km_per_s": 6.6, "lifetime_ps": 32, "percent_of_heat": 2.9}, {"branch": 3, "at": "q = (0, 1/9, 0)", "equivalent_wavevectors": 2, "frequency_cm-1": 35, "speed_km_per_s": 6.7, "lifetime_ps": 70, "percent_of_heat": 2.9}], "heat_capacity_weighted_anharmonic_linewidth_percent_of_frequency": 2.2, "cubic_forces_at_classical_thermal_displacements_percent_of_harmonic": 18, "four_phonon_percent_of_heat_carrying_phonons_scattering": 5, "tunnelling_percent_of_conductivity": 4}, "ground_state": {"method": "r²SCAN", "program": "dft", "energy_above_hull_meV_per_atom": 38, "magnetic_order": "none"}, "notes_on_the_results": {"notes": ["The conductivity would be 6% higher without four-phonon scattering, and unchanged in the relaxation-time approximation.", "Our own correction for the longest sound waves, which phono3py's mesh samples poorly, gives 17% of the conductivity.", "The grains' walls are taken to scatter every phonon. The conductivity in grains includes 0.35 W/(m K) of tunnelling, which was calculated again with the walls' scattering added to the modes' widths. The values by axis within one grain include tunnelling.", "Tunnelling isn't calculated again for the mean values without four-phonon scattering and with one isotope of each element, but is held at 0.34 W/(m K).", "By the fitted force constants, the lowest optical mode at Γ is 97 cm⁻¹, moving the atoms mostly along a, with 47% of its kinetic energy on Zn, 27% on Sc and 26% on S (20% on S1); and the lowest mode of the waves that double the cell, at q = (0, 1/2, 1/2), is 66 cm⁻¹, moving the atoms mostly along a, with 44% of its kinetic energy on S (32% on S1 and 11% on S2), 33% on Sc and 19% on Zn. A mode can be low because its atoms are heavy, so these shares needn't show which atom is held most loosely.", "A separate calculation of its harmonic spectrum, by frozen waves, found no imaginary mode at its own wavevectors."]}, "run_times": {"this_property": ["Drawing of randomly displaced supercells: 2 s on 4 vCPUs (AMD EPYC).", "r²SCAN single point, 104 runs: from 6 s (42 atoms, 12 k-points) to 23 s (70 atoms, 16 k-points) on 16 vCPUs (AMD EPYC), summing to 23 min.", "r²SCAN DFPT permittivity and Born charges with their ground state (14 atoms, 108 k-points, further k-points of its own for the field's response): 35 s on 16 vCPUs (AMD EPYC).", "phono3py and FourPhonon, phonon Boltzmann transport with three-phonon scattering and randomly sampled four-phonon processes, after a fit of force constants to given forces (14 atoms, 630 three-phonon q-points): 5.2 min on 16 vCPUs (AMD EPYC).", "Together these used 7.6 vCPU-hours."]}}